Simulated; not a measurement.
{"formula": "Y3ScAl8", "space_group": "R3m", "property": "plasma frequency and Fermi velocity", "method": {"name": "r²SCAN", "program": "The DFT code and BoltzTraP2 26.3.1", "known_error": "In our tests on 28 metals, its plasma frequencies missed the measured ones by 13% in the median and were mostly too high, most of all in the magnets Fe and FeSn, at 1.7 and 2.6 times the measured."}, "notes": ["BoltzTraP2 interpolated the bands from 5538 irreducible k-points. The sums over the Fermi surface are at 300 K, without spin–orbit coupling. The plasma frequency is Drude's, unscreened. All electrons are taken to have one mean free path λ, which isn't calculated. Correlations that make electrons heavier are left out."], "structure": {"cell": {"a": 5.503, "c": 26.989}, "sites": [["Y", "3a", 0, 0, 0], ["Y", "3a", 0, 0, 0.1257], ["Y", "3a", 0, 0, 0.5018], ["Sc", "3a", 0, 0, 0.6255], ["Al", "3a", 0, 0, 0.3129], ["Al", "3a", 0, 0, 0.8134], ["Al", "9b", 0.1672, 0.8328, 0.3955], ["Al", "9b", 0.1665, 0.8335, 0.8976]], "relaxed_in": "r²SCAN", "starting_structure": "a calculated one from the Alexandria database"}, "values": {"plasma_frequency_eV": 3.61, "rms_fermi_velocity_1e5_m_per_s": 4.15, "resistivity_times_mean_free_path_1e-16_ohm_m2": 17.4, "lowest_plasma_frequency_eV": 3.54, "highest_plasma_frequency_eV": 3.64, "resistivity_times_mean_free_path_along_best_axis_1e-16_ohm_m2": 17.0, "resistivity_times_mean_free_path_along_worst_axis_1e-16_ohm_m2": 18.4}, "ground_state": {"method": "r²SCAN", "program": "dft", "energy_above_hull_meV_per_atom": 7, "magnetic_order": "none"}, "notes_on_the_results": {"notes": ["The plasma frequency is 3.64 eV in the ab plane and 3.54 along c, with a root mean square of 3.61. On their own k-mesh, these sums have 0.57 states per eV and atom at the Fermi level.", "The resistivity times λ is 17.0 × 10⁻¹⁶ Ω m² in the ab plane and 18.4 along c, with a harmonic mean of 17.4."]}, "run_times": {"this_property": ["r²SCAN single point with band energies (12 atoms, 196 k-points, bands at 42 k-points): 18 s on 4 vCPUs (AMD EPYC).", "r²SCAN single point with band energies, 12 runs (12 atoms, 196 k-points): from 12 s (bands at 266 k-points) to 52 s (bands at 1,846 k-points) on 16 vCPUs (AMD EPYC), summing to 5.4 min.", "BoltzTraP2, band interpolation and Boltzmann transport, 5 runs (12 atoms, 7 bands): from 4 s (42 irreducible k-points) to 25 s (1,794 irreducible k-points) on 4 vCPUs (AMD EPYC), summing to 46 s.", "BoltzTraP2, band interpolation and Boltzmann transport (12 atoms, 7 bands, 5,538 irreducible k-points): 1.9 min on 32 vCPUs (Intel Xeon).", "Together these used 2.5 vCPU-hours."]}}